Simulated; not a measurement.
{"formula": "SrFeF4", "space_group": "I4/mcm", "property": "magnetic ground state among collinear orders", "method": {"name": "r²SCAN+U (U = 2.5 eV on Fe)", "program": "dft", "known_error": "On oxides and halides with a U in our tests, it told rightly whether a magnet has a net moment or is an antiferromagnet in 158 of 184, missed measured ordered moments by 0.3 μB on average, and gave an order to 10 of 11 that really have none. Its competing phases and elements may have used one too. Put on one zero, their energies agreed within 0.13 meV per atom in nine of ten, but about one magnetic run in fifty ended in another state."}, "notes": ["The moments are spins alone, and a site's is that within a sphere whose radius is about 0.4 of its atom's shortest bond.", "In our tests on five chlorides and bromides, the gap in r²SCAN with a U was up to 1.5 eV too narrow. We have tested no fluoride, whose gap may be several eV too narrow."], "caution": "Some of these results are doubtful; see the notes after them.", "structure": {"cell": {"a": 5.697, "c": 10.898}, "sites": [["Sr", "4a", 0, 0, 0.25], ["Fe", "4d", 0, 0.5, 0], ["F", "16l", 0.1767, 0.6767, 0.1261]], "relaxed_in": "r²SCAN+U (U = 2.5 eV on Fe)", "starting_structure": "a calculated one from the Alexandria database"}, "values": {"magnetic_order": "antiferromagnetic", "kind_of_order_is_decided_in_this_method": false, "net_moment_μB_per_formula_unit": 0.0, "site_moments_μB": {"Fe": [3.45, -3.45], "F": [0.04, -0.04]}, "list_of_orders": [{"order": "the ground state's order (spins opposed in all of the Fe–Fe pairs at 4.03 Å and none at 5.45 Å)", "energy_meV_per_magnetic_atom": -0.4}, {"order": "spins opposed in half of the Fe–Fe pairs at 4.03 Å and all at 5.45 Å", "energy_meV_per_magnetic_atom": -0.2}, {"order": "spins opposed in none of the Fe–Fe pairs at 4.03 Å and all at 5.45 Å", "energy_meV_per_magnetic_atom": -0.2}, {"order": "spins opposed in half of the Fe–Fe pairs at 4.03 Å and half at 5.45 Å", "energy_meV_per_magnetic_atom": -0.2}, {"order": "parallel spins", "energy_meV_per_magnetic_atom": 0}]}, "ground_state": {"method": "r²SCAN+U", "program": "dft", "energy_above_hull_meV_per_atom": 58}, "notes_on_the_results": {"notes": ["By their coarse meshes of k-points, the list's energies can be several meV off.", "The lowest orders that were compared lie within 1 meV per magnetic atom of each other, so in this method the crystal would order only below about 10 K, if at all, unless other pairs of spins couple more strongly.", "Another structure of this formula, one built by analogy with a form of BaFeF₄, in space group Cmc2_1, lies 24 meV per atom below the crystal.", "The magnetic order is undecided, since the lowest states are too close to rank with confidence. One of them has a net moment of 4.0 μB per formula unit, and the values are for another. Spins are opposed in all of the Fe–Fe pairs at 4.03 Å and in none at 5.45 Å. The spins form alternating (100) layers, 2.8 Å apart.", "This is the lowest state found from eight collinear starts. The list's distances and energies, per Fe, are from rougher runs with fewer k-points, on the structure relaxed from parallel spins. With the full k-points, and relaxed only where that promised a gain, this state lies 0.4 meV per Fe below parallel spins. Relaxing this order promised next to no gain, so its structure is the one to which the parallel start relaxed. In the rougher runs, an opposed order at −0.2 meV per Fe has a gap in r²SCAN+U that is 0.05 eV wider than parallel spins'. The list leaves out further states, from −0.2 up.", "The electrons with a U may settle in several states, and this is the lowest that a search found in this cell."]}}